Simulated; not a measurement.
{"formula": "RhPtZnAl", "space_group": "F-43m", "property": "plasma frequency and Fermi velocity", "method": {"name": "r²SCAN", "program": "The DFT code and BoltzTraP2 26.3.1", "known_error": "In our tests on 28 metals, its plasma frequencies missed the measured ones by 13% in the median and were mostly too high, most of all in the magnets Fe and FeSn, at 1.7 and 2.6 times the measured."}, "notes": ["BoltzTraP2 interpolated the bands from 145 irreducible k-points. The sums over the Fermi surface are at 300 K, without spin–orbit coupling. The plasma frequency is Drude's, unscreened. All electrons are taken to have one mean free path λ, which isn't calculated. Correlations that make electrons heavier are left out."], "structure": {"cell": {"a": 6.022}, "sites": [["Rh", "4a", 0, 0, 0], ["Pt", "4b", 0.5, 0.5, 0.5], ["Zn", "4c", 0.25, 0.25, 0.25], ["Al", "4d", 0.75, 0.75, 0.75]], "relaxed_in": "r²SCAN", "starting_structure": "a calculated one from the Alexandria database"}, "values": {"plasma_frequency_eV": 5.78, "rms_fermi_velocity_1e5_m_per_s": 5.56, "resistivity_times_mean_free_path_1e-16_ohm_m2": 11.8}, "ground_state": {"method": "r²SCAN", "program": "dft", "energy_above_hull_meV_per_atom": 41, "magnetic_order": "none"}, "notes_on_the_results": {"notes": ["On their own k-mesh, these sums have 0.56 states per eV and atom at the Fermi level."]}, "run_times": {"this_property": ["r²SCAN single point with band energies, 3 runs (4 atoms, 9×9×9 k-mesh): from 9 s (bands at 56 k-points) to 23 s (bands at 320 k-points) on 4 vCPUs (Intel Xeon), summing to 44 s.", "BoltzTraP2, band interpolation and Boltzmann transport, 2 runs (4 atoms, 3 bands): 7 s (56 irreducible k-points) and 8 s (145 irreducible k-points) on 4 vCPUs (AMD EPYC).", "Together these used 3.9 vCPU-minutes."]}}